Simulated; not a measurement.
{"formula": "TiIn2", "space_group": "Cmmm", "property": "orbital make-up of the electronic states", "method": {"name": "r²SCAN, with Löwdin's projections of the states", "program": "our DFT code", "known_error": "In our tests on 61 crystals, our DFT code and VASP agreed within 0.05 eV on a centre and 1 point on a share nine times in ten, but another choice of orbitals often changes a share by 10 to 60% of itself, and typically moves a centre by 0.1 eV, or by 0.3 for an early metal's d and 0.7 for a metal's p."}, "notes": ["Our DFT code projects the states on free atoms' orbitals, made orthogonal by Löwdin's method, and our own script averages over energy, so counts and shares are approximate.", "A shell's centre is the mean energy of the middle 80% of its filled states, over all its element's atoms, and its marks are the means around their 10% and 90% points. Its count includes its share of the bonds, so a formally empty shell has one too.", "Energies are from the Fermi level, and states are counted down to −17 eV. A shell may have gaps between its marks, so its centre is a mean and needn't be a level. Weight in a distant band can pull a mark far out, and the centre too.", "Densities of states are of both spins, and are converged to about 5%, except beside narrow peaks and in dips. Those at the Fermi level are averaged over about 0.1 eV, so beside a steep edge they take in its tail.", "The rest of the states lies in shells that aren't named, such as most elements' outer s, or in no orbital, as between the atoms. Most metals' empty p shells aren't projected on, so their neighbours' counts and shares take in part of that weight.", "These states are calculated without spin–orbit coupling, which would split In 5p."], "structure": {"cell": {"a": 4.26, "b": 13.113, "c": 4.347}, "sites": [["Ti", "4i", 0, 0.3421, 0], ["In", "2a", 0, 0, 0], ["In", "2c", 0.5, 0, 0.5], ["In", "4j", 0, 0.1761, 0.5]], "relaxed_in": "r²SCAN", "starting_structure": "a calculated one from the Alexandria database"}, "values": {"filled_shells": {"Ti 3d": {"electrons_per_atom": 3.0, "centre_eV": -1.38, "lower_mark_eV": -4.1, "upper_mark_eV": -0.2}, "In 5s": {"electrons_per_atom": 1.1, "centre_eV": -6.13, "lower_mark_eV": -9.5, "upper_mark_eV": -2.2}, "In 5p": {"electrons_per_atom": 2.2, "centre_eV": -3.69, "lower_mark_eV": -8.1, "upper_mark_eV": -1.0}}, "states_at_the_fermi_level_per_eV_per_atom": 0.45, "mean_states_per_eV_per_atom_in_ranges_from_the_fermi_level": {"−1.5 to 0 eV": 0.61, "−0.3 to 0 eV": 0.57, "0 to 0.3 eV": 0.38, "0 to 1.5 eV": 1.08}, "shares_at_the_fermi_level_percent": {"Ti 3d": 74, "In 5p": 17, "In 5s": 5, "the rest": 3}, "states_at_the_fermi_level_per_eV_per_atom_of_its_element": {"Ti 3d": 1.0, "In 5s": 0.034, "In 5p": 0.12}}, "ground_state": {"method": "r²SCAN", "program": "our DFT code", "energy_above_hull_meV_per_atom": 88, "magnetic_order": "none"}, "notes_on_the_results": {"notes": ["Within 1.5 eV of the Fermi level the density of states, per eV and atom and averaged over about 0.1 eV, is highest (1.64) at +1.45 eV. Within 1.5 eV of the Fermi level it is lowest (0.38) at +0.15 eV."]}, "run_times": {"this_property": ["Our DFT code, r²SCAN single point with density of states (6 atoms, 648 k-points, 3,840-point k-mesh for the density of states): 29 s on 16 vCPUs (Intel Xeon)."]}}